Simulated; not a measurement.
{"formula": "BaCaLaBiO6", "space_group": "P-1", "property": "orbital make-up of the electronic states", "method": {"name": "r²SCAN, with Löwdin's projections of the states", "program": "our DFT code", "known_error": "In our tests on 61 crystals, our DFT code and VASP agreed within 0.05 eV on a centre and 1 point on a share nine times in ten, but another choice of orbitals often changes a share by 10 to 60% of itself, and typically moves a centre by 0.1 eV, or by 0.3 for an early metal's d and 0.7 for a metal's p."}, "notes": ["Our DFT code projects the states on free atoms' orbitals, made orthogonal by Löwdin's method, and our own script averages over energy, so counts and shares are approximate.", "A shell's centre is the mean energy of the middle 80% of its filled states, over all its element's atoms, and its marks are the means around their 10% and 90% points. Its count includes its share of the bonds, so a formally empty shell has one too.", "What a shell has below the lowest energy that is counted, as in the 2s bands of N, O and F, is left out, so its count can be short.", "Energies are from the valence-band top, and states are counted down to −12 eV, or −17 for Ba 5p and Bi 6s. A shell may have gaps between its marks, so its centre is a mean and needn't be a level. Weight in a distant band can pull a mark far out, and the centre too.", "The shares of the highest filled and the lowest empty state are means over any states that are degenerate with them. Those within 0.3 eV can differ, since a flatter band nearby can outweigh that state.", "The rest of the states lies in shells that aren't named, such as most elements' outer s, or in no orbital, as between the atoms. Most metals' empty p shells aren't projected on, so their neighbours' counts and shares take in part of that weight.", "The empty d shells of Ba and Ca are projected on for the shares, and not for the counts.", "The d shells of Ba, Ca and La are wide enough to take in part of the neighbours' states, so their weight in the filled states can be too high.", "The f shell of La is empty in the free atom, so its count is mixed in from other states, and its weight in the filled states depends much on the projection.", "These states are calculated without spin–orbit coupling, which would split Ba 5p and Bi 6p.", "The remaining notes are on the crystal's structure and ground state.", "The gap in r²SCAN is typically 20 to 30% too narrow, by our tests."], "structure": {"cell": {"a": 6.027, "b": 6.125, "c": 8.689, "alpha": 90.04, "beta": 90.36, "gamma": 90.19}, "sites": [["Ba", "2i", 0.0078, 0.5381, 0.7506], ["Ca", "2i", 0.4973, 0.0349, 0.7518], ["La", "1a", 0, 0, 0], ["La", "1h", 0.5, 0.5, 0.5], ["Bi", "1b", 0, 0, 0.5], ["Bi", "1e", 0.5, 0.5, 0], ["O", "2i", 0.116, 0.0067, 0.2673], ["O", "2i", 0.1803, 0.2868, 0.537], ["O", "2i", 0.2084, 0.3183, 0.9747], ["O", "2i", 0.2884, 0.8224, 0.5674], ["O", "2i", 0.3302, 0.7935, 0.9354], ["O", "2i", 0.4331, 0.5757, 0.2336]], "relaxed_in": "r²SCAN", "starting_structure": "a calculated one from the Materials Project"}, "values": {"filled_shells": {"Ba 5p": {"electrons_per_atom": 5.9, "centre_eV": -10.26, "lower_mark_eV": -10.4, "upper_mark_eV": -9.2}, "La 5d": {"electrons_per_atom": 1.3, "centre_eV": -2.0, "lower_mark_eV": -4.9, "upper_mark_eV": -0.8}, "La 4f": {"electrons_per_atom": 0.3, "centre_eV": -1.0, "lower_mark_eV": -3.0, "upper_mark_eV": -0.3}, "Bi 6s": {"electrons_per_atom": 1.0, "centre_eV": -7.93, "lower_mark_eV": -9.9, "upper_mark_eV": -7.7}, "Bi 6p": {"electrons_per_atom": 1.1, "centre_eV": -3.32, "lower_mark_eV": -3.7, "upper_mark_eV": -2.7}, "O 2p": {"electrons_per_atom": 5.0, "centre_eV": -1.29, "lower_mark_eV": -3.4, "upper_mark_eV": -0.3}}, "shares_within_0.3_eV_of_the_valence_band_top_percent": {"O 2p": 93, "La 4f": 1, "Ba 5d": 1, "Ca 3d": 1, "La 5d": 1, "the rest": 4}, "shares_within_0.3_eV_of_the_conduction_band_bottom_percent": {"O 2p": 43, "Bi 6s": 31, "La 5d": 14, "Ca 3d": 2, "Ba 5d": 1, "La 4f": 1, "the rest": 7}, "shares_of_the_highest_filled_state_percent": {"O 2p": 92, "La 4f": 1, "Ba 5d": 1, "Ca 3d": 1, "the rest": 5}, "shares_of_the_lowest_empty_state_percent": {"O 2p": 40, "Bi 6s": 32, "La 5d": 19, "Ba 5d": 2, "Ca 3d": 1, "the rest": 7}}, "ground_state": {"method": "r²SCAN", "program": "our DFT code", "energy_above_hull_meV_per_atom": 62, "magnetic_order": "none"}, "notes_on_the_results": {"notes": ["The highest energy at which Ba 5p holds most of the states is −10.09 eV, and the next band begins 1.80 eV above that.", "The remaining notes are on the crystal's structure and ground state.", "Another structure of this formula, one from the Materials Project in space group P4_2/nnm, lies 45 meV per atom below the crystal."]}, "run_times": {"this_property": ["Our DFT code, r²SCAN single point with density of states, 2 runs (20 atoms, 48 k-points, 567-point k-mesh for the density of states): 60 to 73 s each on 16 vCPUs (AMD EPYC).", "Of these, the runs added for the analysis of the shells (methods run: r²SCAN) used 16 vCPU-minutes.", "Of these, the runs added for the analysis of the band edges (methods run: r²SCAN) used 19 vCPU-minutes.", "A calculation may also rest on runs that weren't added for it."]}}